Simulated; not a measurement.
{"formula": "ScSnF7", "space_group": "P2_1", "property": "band gap", "method": {"name": "HSE06, without phonons or spin–orbit coupling, but for the values that name the coupling", "program": "dft"}, "notes": ["The change that spin–orbit coupling makes to the gap is from HSE06 made self-consistent with it."], "structure": {"cell": {"a": 5.666, "b": 5.449, "c": 7.939, "beta": 104.25}, "sites": [["Sc", "2a", 0.1457, 0, 0.1868], ["Sn", "2a", 0.3229, -0.0012, 0.7289], ["F", "2a", 0.0205, 0.2567, 1.0009], ["F", "2a", 0.0421, 0.7745, 0.7009], ["F", "2a", 0.1199, 0.2972, 0.7126], ["F", "2a", 0.2743, 0.9902, 0.4772], ["F", "2a", 0.3831, 0.9777, 0.9811], ["F", "2a", 0.3828, 0.7041, 0.2529], ["F", "2a", 0.4529, 0.2168, 0.2626]], "relaxed_in": "r²SCAN", "starting_structure": "a guess, made by putting other elements into another crystal's structure, and relaxing or resizing it with learned potentials"}, "values": {"band_gap_eV": 7.43, "gap_type": "direct", "valence_top_at": "Γ", "conduction_bottom_at": "Γ", "least_direct_gap_eV": 7.43, "band_gap_with_spin_orbit_eV": 7.43, "least_direct_gap_with_spin_orbit_eV": 7.43}, "ground_state": {"method": "r²SCAN", "program": "dft", "energy_above_hull_meV_per_atom": 5, "band_gap_eV": 5.96, "band_gap_with_spin_orbit_eV": 5.96, "magnetic_order": "none"}, "notes_on_the_results": {"notes": ["The remaining notes are on the crystal's structure and ground state.", "The crystal lies 5 meV per atom above another structure of this formula, one built by analogy with a form of SmSnF₇, in space group P2_1/c."], "on_the_method": {"known_error": "In our tests on 19 halides to which it gave over 6 eV, HSE06 was 2 eV narrower than the measured gap on average."}}, "run_times": {"this_property": ["HSE06 single point with band energies, 2 runs (18 atoms): 24 s (18 k-points, bands at 1 k-point) and 27 s (24 k-points, bands at 4 k-points) on 16 vCPUs (AMD EPYC).", "HSE06+SOC single point with band energies (18 atoms, 18 k-points, bands at 1 k-point): 3.5 min on 16 vCPUs (AMD EPYC).", "Together these used 70 vCPU-minutes."]}}